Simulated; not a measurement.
{"formula": "K2PdSe10", "space_group": "Pbam", "property": "relaxed structure and ground state", "method": {"name": "r²SCAN", "program": "dft", "in_general": "The crystal is relaxed with density functional theory in a plane-wave PAW code, using r²SCAN, a meta-GGA functional, with spin. DFT starts from a learned potential's guess (PET-MAD or PET-OMat) where that lies near the starting structure, and from the starting structure too where the guess goes far. A few collinear magnetic orders are tried wherever a moment survives, and the relaxation keeps the starting symmetry unless such an order lowers it. All this is at 0 K, for perfectly ordered crystals, without zero-point energy, spin–orbit coupling, a Hubbard U or long-range dispersion forces."}, "structure": {"cell": {"a": 8.474, "b": 16.719, "c": 11.189}, "sites": [["K", "4g", 0.2225, 0.1185, 0], ["K", "4h", 0.2516, 0.3876, 0.5], ["Pd", "4e", 0, 0, 0.2513], ["Se", "4g", 0.1481, 0.4061, 0], ["Se", "4h", 0.1824, 0.1767, 0.5], ["Se", "8i", 0.033, 0.8552, 0.2301], ["Se", "8i", 0.1572, 0.6487, 0.3321], ["Se", "8i", 0.2073, 0.3251, 0.1671], ["Se", "8i", 0.2133, 0.5165, 0.2711]], "relaxed_in": "r²SCAN", "starting_structure": "a measured one from the Crystallography Open Database", "before_relaxation": {"space_group": "Pbam", "cell": {"a": 8.293, "b": 16.432, "c": 10.987}, "sites": [["K", "4g", 0.2224, 0.1256, 0], ["K", "4h", 0.2329, 0.3881, 0.5], ["Pd", "4e", 0, 0, 0.2515], ["Se", "4g", 0.1464, 0.4106, 0], ["Se", "4h", 0.1729, 0.1763, 0.5], ["Se", "8i", 0.0353, 0.8535, 0.2322], ["Se", "8i", 0.1555, 0.6524, 0.3329], ["Se", "8i", 0.1992, 0.3249, 0.1666], ["Se", "8i", 0.2083, 0.5175, 0.2692]]}}, "values": {"volume_Å3_per_atom": 30.48, "density_g_per_cm3": 4.08, "formation_energy_eV_per_atom": -0.459, "cohesive_energy_eV_per_atom": 2.85, "band_gap_eV": 1.1, "least_direct_gap_eV": 1.1, "magnetic_order": "none"}, "measured": ["The calculation began from the structure of COD 8107492 (Kim, Zeitschrift für Kristallographie - New Crystal Structures, 2023, doi:10.1515/ncrs-2023-0081)."], "notes_on_the_results": {"notes": ["Relaxed K₂PdSe₁₀: space group Pbam, 52 atoms in the primitive cell, 30.48 Å³ per atom, 4.08 g/cm³", "Neighbours: K1 and K2 have 10 Se at 3.36 to 3.99 Å and 2 Pd at 3.92 to 3.96 Å [2 more Se at 4.48 to 4.61 Å]. Pd has 4 Se (2 at 2.45 and 2 at 2.46 Å) [PdSe₄ square]. Se1, Se2, Se4 and Se5 have 2 Se at 2.36 to 2.37 Å (105 to 108° apart) and 2 K at 3.57 to 3.99 Å. Se3 and Se6 have 1 Se at 2.36 Å, 1 Pd at 2.45 to 2.46 Å (Se–Se–Pd 109 to 110°) and 2 K at 3.36 to 3.57 Å.", "DFT ends in this structure both from the starting structure and from a learned potential's guess.", "Formation energy: −0.459 eV per atom, from bcc K (space group Im-3m), fcc Pd (space group Fm-3m, ferromagnetic in r²SCAN, unlike the real metal; the moments lower it by about 10 meV per atom) and trigonal Se (space group P3_121).", "Magnetism: no moments survive from a start with parallel spins.", "Band gap (r²SCAN): 1.10 eV, direct, at Γ."]}, "run_times": {"this_calculation": ["The learned potential PET-MAD, first guess at the structure, which DFT may not use (52 atoms): 24 s on 4 vCPUs (AMD EPYC).", "r²SCAN single point, 3 runs (52 atoms): from 33 s (36 k-points) to 51 s (8 k-points, spin-polarised) on 16 vCPUs, summing to 2.2 min.", "r²SCAN relaxation, 2 runs (52 atoms): 45 s (4 k-points, 6 steps) and 60 s (8 k-points, 7 steps) on 16 vCPUs.", "r²SCAN single point with band energies, 2 runs (52 atoms, 8 k-points): 28 s (bands at 4 k-points) and 60 s (bands at 33 k-points) on 16 vCPUs (AMD EPYC).", "Together these used 88 vCPU-minutes."]}}